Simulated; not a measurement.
{"formula": "BeCl2", "space_group": "Ibam", "property": "relaxed structure and ground state", "method": {"name": "AM05", "program": "VASP 6.6.1", "in_general": "The crystal is relaxed with density functional theory in VASP, a plane-wave PAW code, using AM05, a GGA functional, with spin. DFT starts from a learned potential's guess (PET-MAD or PET-OMat) where that lies near the starting structure, and from the starting structure too where the guess goes far. A few collinear magnetic orders are tried wherever a moment survives, and the relaxation keeps the starting symmetry unless such an order lowers it. All this is at 0 K, for perfectly ordered crystals, without zero-point energy, spin–orbit coupling, a Hubbard U or long-range dispersion forces. VASP gives the energies, forces and stresses, and our own optimiser moves the atoms and the cell, with the stress corrected for the finite cutoff."}, "caution": "Some of these results are doubtful; see the notes after them.", "values": {"volume_Å3_per_atom": 50.48, "density_g_per_cm3": 0.88, "band_gap_eV": 6.51, "least_direct_gap_eV": 6.51, "magnetic_order": "none"}, "structure": {"cell": {"a": 7.97, "b": 14.562, "c": 5.219}, "sites": [["Be", "4a", 0, 0, 0.25], ["Cl", "8j", 0.1377, 0.0754, 0]], "relaxed_in": "AM05", "starting_structure": "a measured one from the Crystallography Open Database", "before_relaxation": {"space_group": "Ibam", "cell": {"a": 5.285, "b": 9.807, "c": 5.227}, "sites": [["Be", "4a", 0, 0, 0.25], ["Cl", "8j", 0.207, 0.1117, 0]]}}, "measured": ["The calculation began from the structure of COD 1526848 (Zhurnal Neorganicheskoi Khimii 45, 1619, 2000)."], "notes_on_the_results": {"notes": ["Relaxed BeCl₂: space group Ibam, 6 atoms in the primitive cell, 50.48 Å³ per atom, 0.88 g/cm³", "Neighbours: Be has 4 Cl at 2.03 Å [BeCl₄ tetrahedron, angles 100 to 114°]. Cl has 2 Be at 2.03 Å (80° apart). The shortest Be–Be distance is 2.61 Å.", "The strongest bonds, judged by their lengths, form chains, and the shortest contact between those is Cl–Cl at 5.99 Å.", "DFT ends in this structure from a learned potential's guess, which lay near the starting structure.", "Elemental Cl couldn't be calculated in AM05, so there is no formation energy.", "Magnetism: no moments survive from a start with parallel spins.", "Band gap (AM05): 6.51 eV, direct, at Γ. The valence bands are as high at the zone-boundary point k = (0.5, 0.5, 0), to within 0.01 eV. Here k is in the reciprocal axes of the conventional cell."], "on_the_method": {"caveats": ["Its layers, chains or molecules are all but unbound in this functional, so its volume probably depends on where the relaxation stopped."]}}, "run_times": {"this_calculation": ["VASP, AM05 single point (6 atoms, 32 k-points, spin-polarised, light settings): 10 s on 16 vCPUs (Intel Xeon).", "The learned potential PET-OMat, finite-difference Hessian to precondition DFT's relaxation, 4 runs (6 atoms): 8 to 10 s each on 4 vCPUs (Intel Xeon), summing to 36 s.", "VASP, AM05 relaxation, 4 runs (6 atoms): from 3.6 min (32 k-points, 15 steps) to 16 min (64 k-points, 3 steps) on 16 vCPUs, summing to 34 min.", "VASP, AM05 single point with band energies (6 atoms, 45 k-points, bands at 58 k-points): 2.5 min on 16 vCPUs (Intel Xeon).", "Together these used 9.8 vCPU-hours."]}}